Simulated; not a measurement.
{"formula": "CeOs2B2", "space_group": "Fddd", "property": "surface energy and work function", "of": {"face": "(0 0 1)", "termination": "Os, with CeB2 at 1.12 Å beneath it as cut"}, "method": {"name": "r²SCAN on a slab", "program": "dft", "known_error": "In our r²SCAN tests on four faces of Fe and Ni, work functions were 0.25 to 1.0 eV too low, and Fe's mean surface energy matched measurement; other magnets' are untested."}, "notes": ["The slab was started in the crystal's magnetic order, and no other was tried at the face.", "Its f electrons can settle in other orbitals than the crystal's, which isn't checked directly. In our tests that moved a metal's surface energy by about 0.1 J/m², and made an oxide's far too high.", "The surface stress is rough: in our test on one face of a metal, it went from 0.8 to 1.9 N/m with the mesh and the thickness.", "The moments are sizes, for each element's outermost atoms, however deep those lie. Each is within a sphere whose radius is about 0.4 of its atom's shortest bond, so a change in that bond at the face changes the value by that alone.", "The cut breaks 13.4 Ce–B (3.06 Å), 13.4 Os–B (2.16 Å), 13.4 Os–Os (2.76 to 2.80 Å) and 6.7 Ce–Ce (3.75 Å) bonds per nm², for the two new faces together.", "The slab is bare and stoichiometric. A learned potential (PET-OMat) chose its cut and starting positions, from which r²SCAN relaxed it. A reconstruction may have been missed, and no other thickness was tried.", "The values leave out spin–orbit coupling.", "The remaining notes are on the crystal's structure and ground state.", "r²SCAN leaves the 4f electron of trivalent Ce at the Fermi level, which can make an insulator a metal. A partly filled 4f shell has several states in r²SCAN, and a calculation can end in one that is up to 0.1 eV per atom above the lowest.", "r²SCAN can give a metal moments that are too large, or that the real one lacks, and can choose the wrong order."], "caution": "Some of these results are doubtful; see the notes after them.", "structure": {"origin_choice": 2, "cell": {"a": 6.608, "b": 9.008, "c": 10.028}, "sites": [["Ce", "8a", 0.125, 0.125, 0.125], ["Os", "16g", 0.125, 0.125, 0.4872], ["B", "16f", 0.125, 0.4405, 0.125]], "relaxed_in": "r²SCAN", "starting_structure": "a calculated one from the Materials Project", "slab": {"atoms": 30, "thickness_A": 15.0, "surface_cell": {"a": 5.59, "b": 5.59, "gamma": 107.5}}}, "values": {"surface_energy_J_per_m2": 2.4, "work_function_eV": 3.54, "tensile_surface_stress_averaged_over_directions_N_per_m": 0.8, "outer_atoms_move_out_from_slab_middle_A": {"Os": -0.23}, "moment_within_spheres_of_topmost_atoms_μB": {"Ce": 0.72}, "their_moment_within_spheres_in_the_crystal_μB": {"Ce": 0.54}}, "ground_state": {"method": "r²SCAN", "program": "dft", "energy_above_hull_meV_per_atom": 0, "magnetic_order": "ferromagnetic", "kind_of_order_is_decided_in_this_method": false}, "notes_on_the_results": {"notes": ["Those differ slightly, which adds to the error of any difference between the runs, and can by itself fail a check.", "The remaining notes are on the crystal's structure and ground state.", "The magnetic order is undecided, since the lowest states are too close to rank with confidence."]}, "run_times": {"this_property": ["The learned potential PET-OMat, first guess at the structure, which DFT may not use (10 atoms): 13 s on 4 vCPUs (AMD EPYC).", "The learned potential PET-OMat, screening and relaxations of candidate slabs, 3 runs (at most 96 atoms): from 45 s (1 face) to 2.8 min (13 faces) on 16 vCPUs, summing to 4.6 min.", "r²SCAN relaxation in a fixed cell, 2 runs (30 atoms, spin-polarised, cell with vacuum): 98 s (49 k-points, 5 steps) and 5.5 min (42 k-points, 7 steps) on 16 vCPUs (Intel Xeon).", "r²SCAN single point, 5 runs (spin-polarised): from 32 s (10 atoms, 1,300 k-points) to 3.7 min (30 atoms, 90 k-points, cell with vacuum) on 16 vCPUs (Intel Xeon), summing to 9.4 min.", "r²SCAN relaxation in a fixed cell (30 atoms, 36 k-points, spin-polarised, cell with vacuum, 6 steps): 27 min on 16 vCPUs (Intel Xeon).", "r²SCAN single point, with its SCF unconverged (30 atoms, 81 k-points, spin-polarised, cell with vacuum): 25 min on 16 vCPUs (Intel Xeon).", "r²SCAN single point (30 atoms, 81 k-points, spin-polarised, cell with vacuum): 44 min on 32 vCPUs (Intel Xeon).", "Together these used 43 vCPU-hours.", "These runs were for 3 cuts of its faces together."]}}